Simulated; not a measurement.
{"formula": "Cu3Ga2(SeO3)6", "space_group": "P2_1/c", "property": "magnetic ordering temperature, exchange couplings and magnons", "method": {"name": "r²SCAN+U (U = 3 eV on Cu) fit to collinear orders' energies, with a classical Monte Carlo", "program": "The DFT code and UppASD 6.0.2", "known_error": "Our tests had too few crystals with such spins to give its error."}, "notes": ["These values belong to the calculated collinear order, which may well not be the real one, and another order would have others.", "The couplings are from the energies of collinear orders, with the relaxed crystal held. 23 runs were made, in cells of up to 116 atoms. The k-meshes have 6 to 12 points.", "Without a U, this fit gave KCuF₃ five times its measured temperature, so with spins on Cu its temperatures may be far too high.", "The Curie–Weiss temperature is much rougher than an ordering temperature, and can have the wrong sign where couplings compete.", "A coupling's neighbours are the number of such pairs that an atom of its first site has, on average.", "With the same couplings, quantum spins S would have mean-field and Curie–Weiss temperatures (S + 1)/S times as large as these classical ones.", "With a U the couplings and magnons may still be too strong. Classical spins order too low, which can hide that in the temperature.", "An element's sites are numbered as they come in the structure.", "The remaining notes are on the crystal's structure and ground state.", "In our tests on ten oxides and oxychlorides of divalent Cu, the gap in r²SCAN with a U missed measured ones by 0.4 eV on average, and was from 1.0 too narrow to 0.4 too wide.", "r²SCAN+U can choose the wrong magnetic order, or give one to a crystal that really has none."], "caution": "Some of these results are doubtful; see the notes after them.", "structure": {"cell": {"a": 12.291, "b": 8.199, "c": 7.608, "beta": 95.92}, "sites": [["Cu", "2a", 0, 0, 0], ["Cu", "4e", 0.1207, 0.1212, 0.3711], ["Ga", "4e", 0.3259, 0.5064, 0.1345], ["Se", "4e", 0.1065, 0.6871, 0.1862], ["Se", "4e", 0.286, 0.0972, 0.0513], ["Se", "4e", 0.456, 0.6979, 0.862], ["O", "4e", -0.0001, 0.7338, 0.5411], ["O", "4e", 0.0176, 0.5345, 0.2425], ["O", "4e", 0.1772, 0.0332, 0.1519], ["O", "4e", 0.1774, 0.5934, 0.0353], ["O", "4e", 0.2467, 0.0179, 0.8487], ["O", "4e", 0.2505, 0.1983, 0.5125], ["O", "4e", 0.3672, 0.7329, 0.1915], ["O", "4e", 0.3868, 0.5262, 0.9117], ["O", "4e", 0.4469, 0.1103, 0.7561]], "relaxed_in": "r²SCAN+U (U = 3 eV on Cu)", "starting_structure": "a measured one from the Crystallography Open Database"}, "values": {"neel_temperature_K": 29, "mean_field_temperature_K": 83, "curie_weiss_temperature_K": -40, "model_keeps_the_order": true, "magnon_bandwidth_meV": 60, "fastest_magnon_speed_km_per_s": 8.6, "mean_spins_with_what_they_induce_μB": {"Cu1": 1.0, "Cu2": 1.0}, "chief_couplings": [{"pair": "Cu1–Cu2", "distance_Å": 3.21, "neighbours": 2, "spins": "parallel", "J_meV": 2.6}, {"pair": "Cu1–Cu2", "distance_Å": 3.62, "neighbours": 2, "spins": "opposed", "J_meV": -8.2}, {"pair": "Cu1–Cu2", "distance_Å": 5.25, "neighbours": 2, "spins": "parallel", "J_meV": 0.06}, {"pair": "Cu1–Cu2", "distance_Å": 5.42, "neighbours": 2, "spins": "opposed", "J_meV": 0.03}, {"pair": "Cu2–Cu2", "distance_Å": 4.22, "neighbours": 1, "spins": "parallel", "J_meV": 0.22}, {"pair": "Cu2–Cu2", "distance_Å": 4.35, "neighbours": 2, "spins": "opposed", "J_meV": 0.02}, {"pair": "Cu2–Cu2", "distance_Å": 5.28, "neighbours": 2, "spins": "opposed", "J_meV": 0.21}, {"pair": "Cu2–Cu2", "distance_Å": 6.42, "neighbours": 1, "spins": "parallel", "J_meV": 0.14}, {"pair": "Cu1–Cu1", "distance_Å": 5.59, "neighbours": 4, "spins": "opposed", "J_meV": -2.6}]}, "ground_state": {"method": "r²SCAN+U", "program": "dft", "energy_above_hull_meV_per_atom": 0, "magnetic_order": "antiferromagnetic"}, "notes_on_the_results": {"notes": ["They are fitted to E = −Σ J e·e over pairs of unit vectors, so a positive J favours parallel spins. There are 13 couplings, out to 9.5 Å, which take in those of longer bonds. Of the couplings, 4 are too small to tell from none, and taken as none. The fit misses the energies by 0.02 meV per spin, where those energies span 15 meV per spin.", "All of one atom's couplings add up to: Cu1 +32.3, Cu2 +10.8 meV. In such a sum each counts as positive where it favours this order. In the model, parallel spins lie 14 meV per spin above this order, with the structure held.", "In the model this order is stable against every small turn, so no spiral, canting or other order lies lower.", "In one direction its order has next to no stiffness, since its layers or chains are hardly coupled or since couplings cancel, and a lone layer or chain of such spins never quite orders. So the Monte Carlo's figure is only an estimate: the temperature at which the order spreads across the finite sample that was simulated, or across one of its layers. Whether and where the real crystal orders would depend on its anisotropy and on quantum fluctuations, which are left out.", "The magnons are from linear spin-wave theory without anisotropy. The long waves' speed in the slowest direction couldn't be settled."]}, "run_times": {"this_property": ["r²SCAN+U single point, 23 runs (spin-polarised): from 21 s (58 atoms, 12 k-points) to 77 s (116 atoms, 9 k-points) on 16 vCPUs (AMD EPYC), summing to 19 min.", "UppASD, classical Heisenberg Monte Carlo temperature scan with the model's ground state and spin waves (6 spins and 32 couplings per cell, supercells of some thousands of spins): 38 s on 16 vCPUs (AMD EPYC).", "Together these used 5.3 vCPU-hours."]}}